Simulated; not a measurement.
{"formula": "Bi2FeGaO6", "space_group": "P1", "property": "surface energy and band edges", "of": {"face": "(0 1 -1)", "terminations": ["GaO2 (out of FeGaO4), with Bi2O2 at 1.74 Å beneath it as cut", "FeO2 (out of FeGaO4), with Bi2O2 at 1.80 Å beneath it as cut"]}, "method": {"name": "r²SCAN+U (U = 2.5 eV on Fe) on a slab", "program": "dft"}, "notes": ["The cut shares one plane's atoms unevenly between the two sides, and a face that ends in a whole plane can have very different values.", "The cut breaks 8.3 Bi–O (2.39 to 2.59 Å), 2.8 Fe–O (1.98 Å) and 2.8 Ga–O (1.92 Å) bonds per nm², besides 2.8 Bi–O (2.71 Å) contacts, for the two new faces together.", "The slab's two sides differ, so its energy and stress are their means, and any pair of numbers is in the order of the terminations.", "With a U, the d or f electrons at a face may have several states, and no other was sought.", "The slab is bare and stoichiometric. A learned potential (PET-OMat) chose its cut.", "The values leave out spin–orbit coupling.", "The remaining notes are on the crystal's structure and ground state.", "In our tests on oxides, the gap in r²SCAN with a U missed measured ones by 0.5 eV on average, and was about as often too wide as too narrow.", "With spin–orbit coupling a gap in r²SCAN+U is usually too narrow, so it needn't be nearer the real one than the gap without.", "r²SCAN+U can choose the wrong magnetic order, or give one to a crystal that really has none."], "caution": "Some of these results are doubtful; see the notes after them.", "structure": {"cell": {"a": 3.812, "b": 5.996, "c": 6.049, "alpha": 75.39, "beta": 87.4, "gamma": 87.63}, "sites": [["Bi", "1a", 0, 0, 0], ["Bi", "1a", -0.0485, 0.5078, 0.5097], ["Fe", "1a", 0.5426, 0.5333, 0.0449], ["Ga", "1a", 0.5436, 0.0289, 0.5475], ["O", "1a", 0.0449, 0.0831, 0.6183], ["O", "1a", 0.0405, 0.6066, 0.1032], ["O", "1a", 0.5599, 0.3389, 0.3614], ["O", "1a", 0.5432, 0.8669, 0.8722], ["O", "1a", 0.5854, 0.8196, 0.3733], ["O", "1a", 0.592, 0.3549, 0.8374]], "relaxed_in": "r²SCAN+U (U = 2.5 eV on Fe)", "starting_structure": "a calculated one from the Materials Project", "slab": {"atoms": 100, "thickness_A": 18.4, "surface_cell": {"a": 7.62, "b": 9.53, "gamma": 86.9}}}, "values": {"mean_surface_energy_J_per_m2": null, "ionisation_energy_eV": null, "electron_affinity_eV": null}, "ground_state": {"method": "r²SCAN+U", "program": "dft", "energy_above_hull_meV_per_atom": 20, "magnetic_order": "antiferromagnetic"}, "notes_on_the_results": {"notes": ["As cut, the slab has an electric field inside, from a polar cut or from charge that passes between its sides, and it wasn't relaxed. Another termination of this face needn't have one. Such a field tilts a slab's levels, and makes its energy depend on its thickness. So its figures are unreliable, and none is given as a value."], "on_the_method": {"known_error": "None applies, since it gives no value."}}, "run_times": {"this_property": ["The learned potential PET-OMat, first guess at the structure, which DFT may not use (20 atoms): 10 s on 4 vCPUs (AMD EPYC).", "The learned potential PET-OMat, screening and relaxations of candidate slabs, 6 runs (at most 96 atoms): from 1.7 min (1 face) to 6.5 min (12 faces) on 16 vCPUs (AMD EPYC), summing to 19 min.", "r²SCAN+U single point, 26 runs (spin-polarised): from 9 s (20 atoms, 36 k-points) to 20 min (60 atoms, 64 k-points, cell with vacuum) on 16 vCPUs, summing to 2.9 h.", "r²SCAN+U single point, 4 runs (spin-polarised, cell with vacuum): from 36 min (100 atoms, 48 k-points) to 90 min (120 atoms, 40 k-points) on 32 vCPUs (Intel Xeon), summing to 3.5 h.", "r²SCAN+U single point with band energies (20 atoms, 3×3×3 k-mesh, bands at 1 k-point, spin-polarised): 14 s on 16 vCPUs (Intel Xeon).", "HSE06 single point with band energies (20 atoms, 3×3×3 k-mesh, bands at 2 k-points, spin-polarised): 84 s on 16 vCPUs (Intel Xeon).", "Together these used 166 vCPU-hours.", "These runs were for 10 cuts of its faces together."]}}